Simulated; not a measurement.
{"formula": "Pd6Cu5As", "space_group": "Immm", "property": "optical response and colour of a metal", "method": {"name": "r²SCAN", "program": "dft", "known_error": "In our tests on 21 metals, its reflectance near 633 nm missed the measured one by 4 percentage points in the median, but by 19 to 28 in copper, TiN and AuAl₂, and in an earlier test by 38 in VN."}, "notes": ["The spectrum is that of independent particles, without local fields or spin–orbit coupling. The free electrons' damping isn't calculated, but taken as 0.1 eV. The transitions between bands are smeared by 0.1 eV, and their lifetimes, which would smooth peaks and dips, are left out.", "A reflectance is a flat surface's at normal incidence, and the colour is that of its mirror reflection in daylight. They and ε are means over polarisations. The film is free-standing and has that mean ε, and the sunlight is AM1.5G. The sphere is far smaller than the wavelength, and a value for a range is a mean over photon energy.", "r²SCAN puts the filled d bands of Cu too high, so any transitions from them begin too low, in a true metal by some tenths of an eV.", "The lowest plasmon is taken as the first energy at which ε₁ rises through zero with an ε₂ under 2, or under 5 if that zero is sharp."], "structure": {"cell": {"a": 4.094, "b": 6.512, "c": 12.17}, "sites": [["Pd", "4g", 0, 0.265, 0], ["Pd", "8l", 0, 0.2394, 0.3371], ["Cu", "2b", 0, 0.5, 0.5], ["Cu", "4i", 0, 0, 0.1626], ["Cu", "4j", 0.5, 0, 0.3163], ["As", "2c", 0.5, 0.5, 0]], "relaxed_in": "r²SCAN", "starting_structure": "a calculated one from the Alexandria database"}, "values": {"unscreened_plasma_energy_of_free_electrons_eV": 4.64, "least_unscreened_plasma_energy_over_polarisations_eV": 4.15, "polarisation_of_plasmon_and_onset": "along b", "lowest_plasmon_eV": null, "interband_onset_eV": null, "reflectance_percent": {"450 nm": 53, "550 nm": 59, "633 nm": 62, "650 nm": 63}, "permittivity_at_633_nm": {"ε1": -8.1, "ε2": 18}, "interband_ε2": {"0.5 eV": 69, "0.75 eV": 48, "1 eV": 39, "1.25 eV": 31, "1.5 eV": 27, "2 eV": 18, "3 eV": 11, "5 eV": 6.0}, "plasmonic_quality_−ε1/ε2_at_633_nm": 0.44, "colour_CIELAB": {"L*": 81, "a*": 1, "b*": 6, "C*": 6}, "sunlight_absorbed_by_an_opaque_piece_percent": 36, "daylight_through_a_10_nm_film_percent": 27, "width_of_hyperbolic_range_eV": 0.0, "absorption_of_a_small_sphere_in_water_um2_per_um3": {"400 to 700 nm": 20, "700 to 1350 nm": 4.5}, "mean_interband_ε2_from_800_to_2500_nm": 41}, "ground_state": {"method": "r²SCAN", "program": "dft", "energy_above_hull_meV_per_atom": 0, "magnetic_order": "none"}, "notes_on_the_results": {"notes": ["The free electrons' plasma energy is 4.64 eV (4.4 along a, 5.3 along b and 4.1 along c). The plasmon is given for light polarised along b, where the crystal conducts best. That polarisation's ε₁ first rises through zero at 5.59 eV, but with an ε₂ of 5.2 that is too damped to count as a plasmon. That polarisation has no plasmon up to 24 eV.", "For light polarised along b, the ε₂ of the transitions between bands is already over 1 at 0.3 eV, the lowest energy that is looked at, so no onset is given.", "At 633 nm, depending on the polarisation, it reflects 61% along a, 62% along b and 63% along c, a contrast of 2 points.", "The absorption of a small sphere of it in water has no strong, clear peak between 0.5 and 5 eV, but rises to 69 μm² per μm³ by 5 eV. The sphere's plasmon needs ε₁ near −3.5 and a small ε₂.", "From 5.12 eV to 5.45 eV, ε₁ is negative for one polarisation and positive for another, and that is the widest of several such stretches. But to count as hyperbolic it has to be larger in size than ε₂ in both, and no such range is 0.05 eV wide. Within that stretch it comes nearest at 5.28 eV, where ε is 0.39 + 5.8i along a, −0.14 + 5.5i along b and −0.59 + 6.2i along c."]}, "run_times": {"this_property": ["r²SCAN single point with independent-particle optics (12 atoms, 432 k-points, 191 bands, k·p interpolation between the k-points): 5.4 min on 4 vCPUs (AMD EPYC)."]}}